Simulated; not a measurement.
{"material": "TiC on In₂AsP(001)", "family": "semiconductors under one contact", "design": {"semiconductor": "In2AsP", "face": "(001)", "contact": "TiC"}, "name": "TiC on In₂AsP(001)", "semiconductor": "In2AsP", "semiconductor_face": "(001)", "contact": "TiC", "contact_structure": "rock salt", "contact_space_group": "Fm-3m", "spin": "none, so any magnetic order is left out", "terminating_element": null, "segregated_element": null, "method": "Periodic cells of alternating semiconductor and contact, each with two interfaces and its own orientation of the contact, which takes the strain. The learned potential PET-MAD chose each cell's endings and arrangement. Our DFT code then relaxed all but the semiconductor's middle in r²SCAN (PAW, 480 eV). A barrier joins r²SCAN's Fermi level to the bulk's HSE06 band edges through the electrostatic potential in that middle, with spin–orbit coupling in the valence edge. It and the interface energy are means of the cell's two interfaces. The interface energy is against the bulk semiconductor and the strained contact, whose strain energy is the learned potential's, at the chemical potentials given, which are in the middle of any range that is left free, and against the pure element for any added atoms. That with no reservoir has each cell at the potentials that favour it least, of those that the two crystals allow with the difference between the two mixed elements held as given. A relaxation has settled once its forces are under 0.12 eV/Å and the next step promises under 0.03 eV, or once they are under 0.35 eV/Å and two steps have gained under 0.03 eV.", "check_against_measurements": {"summary": "The calculated electron barriers were compared with 84 published values, for cleanly laid metals and a few silicides on 16 semiconductors, and their difference between two semiconductors under one contact was 0.42 eV off (root mean square), or 0.38 eV without two partly finished cases. Diamond, SiC, GaN and ZnO were then set aside, as their barriers had been 0.6 to 1.2 eV off in separate checks of changing the contact, and on the other eleven it was 0.30 eV off, against 0.58 eV for predicting none, with barriers that were 0.16 eV too low on average, and nearly 0.4 eV on ZnS, ZnTe and CdTe. The difference between two contacts on one III–V crystal was worse than predicting none, and so was that between two nitrides or other such compounds on Si or Ge. On Ge, counting a later comparison, six of the seven contacts that were calculated under 0.35 eV measure 0.49 to 0.60. The ordered alloys, InAs, GaSb, AlSb, AlP, BP, BAs, BeTe, CdSe, the polar faces of CdS, compound contacts on any of these but Si and Ge, hole barriers, interface energies and the effect of changing the face are unchecked.", "properties": {"electron barrier": {"bar": "missed, with an error in a change of 0.42 eV, against a bar of 0.40 and 1.50 for predicting no change, once two partly finished cases are counted", "least_change_taken_as_resolved": "0.45 eV"}}, "failed": {"a barrier's change between two contacts on one III–V crystal": "an error in a change of 0.22 eV, against a bar of 0.40 and 0.17 for predicting no change", "a barrier's change between two nitrides or other such compounds on Si or Ge": "an error in a change of 0.36 eV, against a bar of 0.40 and 0.26 for predicting no change"}}, "notes": ["arsenic's chemical potential is against its layers as r²SCAN relaxed them, which lie much further apart than in grey arsenic", "every interface is clean and at 0 K; the search lets the outer 3 to 4 Å of each crystal mix, which for a reactive metal can take up most or all of the contact, as that may be only 11 Å thick", "the search is short and can miss the lowest arrangement, and the barriers have no image lowering or band bending", "the k-mesh is shifted to leave out the zone's centre, so states at a band's very edge aren't sampled; a negative barrier means that the Fermi level lies in the band, and its size is rough", "VASP supplied the band edges' small steps from the k-mesh to the true extrema, and the spin–orbit shift", "the two mixed elements' chemical potentials differ as the energies of formation of InAs and InP do, or as nearly as the contact allows", "In₂AsP is an ordered crystal, which stands for the alloy with equal parts"], "caution": "Some of these results are doubtful; see the notes after them.", "electron_barrier_eV": -0.35, "hole_barrier_eV": 1.1, "hse06_band_gap_eV": 0.75, "interface_energy_J_per_m2": 0.79, "interface_energy_with_no_reservoir_J_per_m2": 1.88, "values_are": "means over the cells", "cells_without_a_result": 0, "barrier_standard_error_eV": 0.14, "barrier_standard_error_is": "from these cells' scatter", "chemical_potentials_against_the_elements_eV": {"In": -0.37, "As": -0.39, "P": -0.37, "Ti": -1.04, "C": -1.04}, "cells": [{"contact_face": "(110)", "contact_strains_percent": [4.1, -1.8], "area_angstrom2": 54.1, "formula": "C30As15In27P16Ti37", "electron_barrier_eV": -0.21, "hole_barrier_eV": 0.96, "interface_energy_J_per_m2": 0.57, "rough_electron_barriers_at_the_semiconductors_upper_and_lower_faces_from_the_field_in_its_middle_eV": [-0.01, -0.41], "k_mesh": [6, 4, 1], "largest_force_eV_per_angstrom": 0.11, "relaxation_settled": true, "thickest_mixed_layer_angstrom": 1.2, "contact_atoms": 67, "contact_atoms_over_3.6_angstrom_from_the_semiconductors": 38, "structure_from_the_learned_potential": {"lattice_angstrom": [[4.247, 4.248, 0.0], [-8.495, 4.248, 0.0], [3.468, -2.429, 41.778]], "species": ["Ti", "Ti", "Ti", "Ti", "C", "C", "C", "C", "Ti", "Ti", "Ti", "Ti", "C", "C", "C", "C", "Ti", "Ti", "Ti", "Ti", "C", "P", "P", "P", "Ti", "In", "In", "In", "As", "As", "As", "In", "In", "In", "P", "P", "P", "In", "In", "In", "As", "As", "As", "In", "In", "In", "P", "P", "P", "In", "In", "In", "As", "As", "As", "In", "In", "In", "P", "P", "P", "In", "In", "In", "As", "As", "As", "In", "In", "In", "P", "P", "P", "In", "In", "In", "As", "P", "As", "As", "C", "Ti", "Ti", "Ti", "Ti", "C", "C", "C", "C", "Ti", "Ti", "Ti", "Ti", "C", "C", "Ti", "C", "C", "Ti", "Ti", "Ti", "C", "C", "C", "C", "Ti", "Ti", "Ti", "Ti", "C", "C", "C", "C", "Ti", "Ti", "Ti", "Ti", "C", "C", "C", "C", "Ti", "Ti", "Ti", "Ti"], "cartesian_positions_angstrom": [[-3.053, 5.092, -17.666], [-5.162, 2.96, -17.664], [2.243, 4.05, -17.649], [0.126, 1.915, -17.649], [0.662, 5.622, -17.614], [-1.47, 3.485, -17.619], [-4.642, 6.688, -17.585], [-6.773, 4.571, -17.575], [-5.714, 5.648, -16.154], [-3.573, 7.746, -16.152], [-0.43, 4.533, -16.152], [-2.515, 2.432, -16.145], [-1.989, 6.16, -16.086], [-4.109, 4.038, -16.073], [1.21, 2.984, -16.046], [-0.927, 0.848, -16.035], [-5.173, 2.994, -14.734], [-2.944, 4.992, -14.731], [2.287, 4.037, -14.68], [0.038, 2.034, -14.666], [-1.504, 3.502, -14.521], [-6.765, 4.616, -14.095], [0.501, 5.485, -14.004], [-4.572, 6.661, -13.914], [-2.249, 2.697, -12.922], [-4.471, 4.414, -12.218], [-0.172, 0.433, -12.112], [0.353, 3.647, -12.026], [-2.064, 4.242, -10.705], [-6.478, 4.315, -10.553], [2.186, 4.26, -10.318], [-2.116, 6.4, -9.01], [-6.366, 6.318, -8.878], [-2.137, 2.244, -8.929], [-4.247, 2.124, -7.501], [-4.247, 6.372, -7.501], [0.0, 2.124, -7.501], [-4.247, 4.248, -6.048], [0.0, 0.0, -6.048], [0.0, 4.248, -6.048], [-6.371, 4.248, -4.501], [2.124, 4.248, -4.501], [-2.124, 4.248, -4.501], [-2.124, 6.372, -2.952], [-6.371, 6.372, -2.952], [-2.124, 2.124, -2.952], [-4.247, 2.124, -1.5], [-4.247, 6.372, -1.5], [0.0, 2.124, -1.5], [-4.247, 4.248, -0.047], [0.0, 0.0, -0.047], [0.0, 4.248, -0.047], [-6.371, 4.248, 1.5], [2.124, 4.248, 1.5], [-2.124, 4.248, 1.5], [-2.124, 6.372, 3.048], [-6.371, 6.372, 3.048], [-2.124, 2.124, 3.048], [-4.247, 2.124, 4.501], [-4.247, 6.372, 4.501], [0.0, 2.124, 4.501], [-4.247, 4.248, 5.954], [0.0, 0.0, 5.954], [0.0, 4.248, 5.954], [-6.371, 4.248, 7.501], [2.124, 4.248, 7.501], [-2.124, 4.248, 7.501], [-2.13, 6.368, 9.051], [-6.399, 6.335, 9.044], [-2.087, 2.163, 9.035], [-4.23, 2.207, 10.46], [-4.268, 6.31, 10.515], [0.006, 2.119, 10.577], [0.647, 4.341, 11.758], [3.499, 4.187, 11.767], [-4.396, 4.246, 12.105], [-2.238, 3.042, 13.866], [-0.166, 5.416, 14.065], [-6.496, 5.331, 14.232], [-4.314, 7.509, 14.253], [-1.187, 4.261, 14.999], [-4.778, 3.603, 14.991], [2.381, 4.918, 15.031], [-2.653, 5.743, 15.08], [0.295, 2.778, 15.084], [-3.83, 4.776, 16.415], [-0.676, 1.61, 16.427], [-1.702, 6.909, 16.432], [1.462, 3.744, 16.437], [-5.432, 6.381, 16.522], [-7.548, 4.266, 16.531], [-2.222, 3.24, 16.619], [-0.141, 5.292, 16.66], [-6.484, 5.323, 17.944], [-4.37, 7.448, 17.946], [-4.889, 3.722, 18.024], [-1.185, 4.256, 18.052], [-3.305, 2.139, 18.04], [2.527, 4.801, 18.034], [-2.788, 5.866, 18.045], [0.418, 2.658, 18.05], [-0.645, 1.598, 19.545], [-3.841, 4.795, 19.545], [1.479, 3.722, 19.544], [-1.717, 6.92, 19.544], [-7.55, 4.26, 19.553], [-2.247, 3.2, 19.59], [-5.426, 6.384, 19.552], [-0.12, 5.327, 19.595], [-1.181, 4.261, 21.105], [-4.366, 7.442, 21.07], [-3.304, 2.136, 21.104], [-6.488, 5.318, 21.07], [0.418, 2.664, 21.082], [-2.777, 5.859, 21.086], [2.54, 4.787, 21.081], [-4.901, 3.736, 21.084], [-1.709, 6.914, 22.625], [-0.648, 1.602, 22.615], [-3.835, 4.792, 22.626], [1.478, 3.726, 22.618], [-0.117, 5.327, 22.615], [-7.551, 4.255, 22.603], [-2.243, 3.203, 22.615], [-5.426, 6.381, 22.603]]}, "structure_relaxed_in_r2scan": {"lattice_angstrom": [[4.247, 4.248, 0.0], [-8.495, 4.248, 0.0], [3.459, -2.431, 41.759]], "species": ["Ti", "Ti", "Ti", "Ti", "C", "C", "C", "C", "Ti", "Ti", "Ti", "Ti", "C", "C", "C", "C", "Ti", "Ti", "Ti", "Ti", "C", "P", "P", "P", "Ti", "In", "In", "In", "As", "As", "As", "In", "In", "In", "P", "P", "P", "In", "In", "In", "As", "As", "As", "In", "In", "In", "P", "P", "P", "In", "In", "In", "As", "As", "As", "In", "In", "In", "P", "P", "P", "In", "In", "In", "As", "As", "As", "In", "In", "In", "P", "P", "P", "In", "In", "In", "As", "P", "As", "As", "C", "Ti", "Ti", "Ti", "Ti", "C", "C", "C", "C", "Ti", "Ti", "Ti", "Ti", "C", "C", "Ti", "C", "C", "Ti", "Ti", "Ti", "C", "C", "C", "C", "Ti", "Ti", "Ti", "Ti", "C", "C", "C", "C", "Ti", "Ti", "Ti", "Ti", "C", "C", "C", "C", "Ti", "Ti", "Ti", "Ti"], "cartesian_positions_angstrom": [[-3.059, 5.109, -17.69], [-5.166, 2.96, -17.687], [2.251, 4.041, -17.656], [0.138, 1.915, -17.67], [0.658, 5.632, -17.62], [-1.468, 3.49, -17.627], [-4.632, 6.695, -17.611], [-6.771, 4.581, -17.605], [-5.717, 5.67, -16.163], [-3.571, 7.758, -16.165], [-0.431, 4.528, -16.169], [-2.502, 2.436, -16.162], [-1.987, 6.167, -16.092], [-4.111, 4.038, -16.074], [1.21, 2.986, -16.052], [-0.935, 0.85, -16.033], [-5.178, 3.001, -14.729], [-2.949, 4.997, -14.727], [2.29, 4.034, -14.653], [0.035, 2.036, -14.657], [-1.519, 3.5, -14.554], [-6.745, 4.63, -14.154], [0.501, 5.487, -14.033], [-4.548, 6.67, -13.976], [-2.26, 2.687, -12.936], [-4.465, 4.408, -12.202], [-0.182, 0.442, -12.162], [0.306, 3.65, -12.037], [-2.088, 4.223, -10.656], [-6.501, 4.31, -10.555], [2.179, 4.255, -10.353], [-2.121, 6.392, -9.017], [-6.362, 6.326, -8.891], [-2.136, 2.214, -8.928], [-4.247, 2.124, -7.501], [-4.247, 6.372, -7.501], [0.0, 2.124, -7.501], [-4.247, 4.248, -6.048], [0.0, 0.0, -6.048], [0.0, 4.248, -6.048], [-6.371, 4.248, -4.501], [2.124, 4.248, -4.501], [-2.124, 4.248, -4.501], [-2.124, 6.372, -2.952], [-6.371, 6.372, -2.952], [-2.124, 2.124, -2.952], [-4.247, 2.124, -1.5], [-4.247, 6.372, -1.5], [0.0, 2.124, -1.5], [-4.247, 4.248, -0.047], [0.0, 0.0, -0.047], [0.0, 4.248, -0.047], [-6.371, 4.248, 1.5], [2.124, 4.248, 1.5], [-2.124, 4.248, 1.5], [-2.124, 6.372, 3.048], [-6.371, 6.372, 3.048], [-2.124, 2.124, 3.048], [-4.247, 2.124, 4.501], [-4.247, 6.372, 4.501], [0.0, 2.124, 4.501], [-4.247, 4.248, 5.954], [0.0, 0.0, 5.954], [0.0, 4.248, 5.954], [-6.371, 4.248, 7.501], [2.124, 4.248, 7.501], [-2.124, 4.248, 7.501], [-2.141, 6.367, 9.058], [-6.389, 6.334, 9.06], [-2.084, 2.16, 9.051], [-4.239, 2.208, 10.445], [-4.26, 6.293, 10.526], [0.006, 2.112, 10.578], [0.631, 4.343, 11.743], [3.477, 4.174, 11.756], [-4.435, 4.217, 12.124], [-2.182, 3.037, 13.811], [-0.1, 5.412, 14.099], [-6.527, 5.328, 14.26], [-4.304, 7.525, 14.27], [-1.18, 4.261, 15.022], [-4.782, 3.612, 14.986], [2.378, 4.929, 15.046], [-2.645, 5.727, 15.095], [0.296, 2.781, 15.113], [-3.826, 4.767, 16.415], [-0.686, 1.625, 16.455], [-1.698, 6.902, 16.44], [1.462, 3.752, 16.465], [-5.443, 6.397, 16.533], [-7.546, 4.272, 16.55], [-2.21, 3.23, 16.629], [-0.147, 5.287, 16.667], [-6.491, 5.331, 17.98], [-4.371, 7.446, 17.981], [-4.898, 3.728, 18.042], [-1.191, 4.261, 18.058], [-3.312, 2.145, 18.053], [2.533, 4.798, 18.058], [-2.807, 5.893, 18.072], [0.432, 2.642, 18.087], [-0.649, 1.604, 19.555], [-3.845, 4.8, 19.544], [1.472, 3.728, 19.554], [-1.723, 6.923, 19.548], [-7.556, 4.261, 19.56], [-2.257, 3.2, 19.592], [-5.43, 6.386, 19.554], [-0.118, 5.328, 19.597], [-1.188, 4.266, 21.091], [-4.372, 7.446, 21.071], [-3.31, 2.142, 21.093], [-6.494, 5.322, 21.073], [0.408, 2.669, 21.076], [-2.78, 5.859, 21.077], [2.538, 4.787, 21.075], [-4.906, 3.738, 21.075], [-1.716, 6.919, 22.612], [-0.656, 1.608, 22.603], [-3.844, 4.796, 22.613], [1.473, 3.728, 22.603], [-0.13, 5.338, 22.601], [-7.557, 4.251, 22.588], [-2.248, 3.202, 22.6], [-5.434, 6.378, 22.587]]}}, {"contact_face": "(100)", "contact_strains_percent": [-1.8, -1.8], "area_angstrom2": 36.1, "formula": "C21As10In18P10Ti24", "electron_barrier_eV": -0.48, "hole_barrier_eV": 1.23, "interface_energy_J_per_m2": 1.01, "rough_electron_barriers_at_the_semiconductors_upper_and_lower_faces_from_the_field_in_its_middle_eV": [-0.56, -0.4], "k_mesh": [4, 4, 1], "largest_force_eV_per_angstrom": 0.055, "relaxation_settled": true, "thickest_mixed_layer_angstrom": 0.0, "contact_atoms": 45, "contact_atoms_over_3.6_angstrom_from_the_semiconductors": 32, "structure_from_the_learned_potential": {"lattice_angstrom": [[4.247, 4.248, 0.0], [-4.247, 4.248, 0.0], [-0.095, -2.14, 41.226]], "species": ["Ti", "Ti", "C", "C", "C", "C", "Ti", "Ti", "Ti", "Ti", "Ti", "Ti", "C", "C", "C", "P", "P", "In", "In", "As", "As", "In", "In", "P", "P", "In", "In", "As", "As", "In", "In", "P", "P", "In", "In", "As", "As", "In", "In", "P", "P", "In", "In", "As", "As", "In", "In", "P", "P", "In", "In", "As", "As", "C", "C", "Ti", "Ti", "Ti", "Ti", "Ti", "Ti", "C", "C", "C", "C", "Ti", "Ti", "Ti", "Ti", "Ti", "Ti", "C", "C", "C", "C", "Ti", "Ti", "Ti", "Ti", "C", "C", "C", "C"], "cartesian_positions_angstrom": [[0.093, 6.374, -17.489], [0.104, 2.124, -17.348], [-2.013, 6.372, -17.287], [-2.046, 2.124, -17.277], [0.096, 4.262, -17.278], [-4.151, 4.233, -17.275], [-2.029, 4.253, -17.314], [2.22, 4.245, -17.314], [0.089, 4.214, -15.203], [-4.159, 4.287, -15.194], [-1.999, 2.125, -15.18], [-2.044, 6.373, -15.148], [0.076, 2.126, -15.126], [2.224, 4.257, -15.13], [-2.021, 4.246, -15.132], [0.114, 6.374, -13.717], [0.459, 2.123, -13.344], [-0.066, 8.381, -12.019], [-0.062, 4.367, -12.023], [-2.171, 4.247, -10.508], [2.076, 4.262, -10.504], [2.113, 2.13, -8.945], [2.135, 6.38, -8.935], [0.0, 6.372, -7.501], [0.0, 2.124, -7.501], [0.0, 0.0, -6.048], [0.0, 4.248, -6.048], [2.124, 4.248, -4.501], [-2.124, 4.248, -4.501], [2.124, 2.124, -2.952], [2.124, 6.372, -2.952], [0.0, 6.372, -1.5], [0.0, 2.124, -1.5], [0.0, 0.0, -0.047], [0.0, 4.248, -0.047], [2.124, 4.248, 1.5], [-2.124, 4.248, 1.5], [2.124, 2.124, 3.048], [2.124, 6.372, 3.048], [0.0, 6.372, 4.501], [0.0, 2.124, 4.501], [0.0, 0.0, 5.954], [0.0, 4.248, 5.954], [2.124, 4.248, 7.501], [-2.124, 4.248, 7.501], [2.117, 2.124, 9.029], [2.117, 6.372, 9.029], [-0.006, 6.365, 10.506], [-0.006, 2.117, 10.506], [-0.001, 4.24, 11.911], [-0.001, 8.488, 11.911], [-2.126, 4.236, 13.592], [2.122, 4.236, 13.592], [-0.001, 6.359, 15.118], [-0.001, 2.111, 15.118], [-2.124, 6.359, 15.165], [2.123, 6.359, 15.165], [0.002, 4.236, 15.189], [-4.245, 4.236, 15.19], [-0.001, 6.358, 17.315], [-0.001, 2.111, 17.315], [-0.0, 4.234, 17.279], [-0.0, 8.482, 17.281], [-2.124, 6.358, 17.287], [2.123, 6.358, 17.287], [2.123, 4.235, 17.472], [-2.124, 4.235, 17.472], [-2.124, 6.358, 19.533], [0.0, 4.234, 19.536], [-0.0, 8.482, 19.536], [2.124, 6.358, 19.533], [-0.0, 2.109, 19.518], [-2.124, 4.233, 19.517], [2.124, 4.233, 19.518], [-0.0, 6.357, 19.518], [-2.136, 4.234, 21.712], [0.0, 2.098, 21.701], [0.0, 6.37, 21.701], [2.136, 4.234, 21.714], [-0.0, 8.48, 21.728], [2.124, 6.356, 21.721], [-2.123, 6.357, 21.721], [0.0, 4.232, 21.714]]}, "structure_relaxed_in_r2scan": {"lattice_angstrom": [[4.247, 4.248, 0.0], [-4.247, 4.248, 0.0], [-0.108, -2.139, 41.264]], "species": ["Ti", "Ti", "C", "C", "C", "C", "Ti", "Ti", "Ti", "Ti", "Ti", "Ti", "C", "C", "C", "P", "P", "In", "In", "As", "As", "In", "In", "P", "P", "In", "In", "As", "As", "In", "In", "P", "P", "In", "In", "As", "As", "In", "In", "P", "P", "In", "In", "As", "As", "In", "In", "P", "P", "In", "In", "As", "As", "C", "C", "Ti", "Ti", "Ti", "Ti", "Ti", "Ti", "C", "C", "C", "C", "Ti", "Ti", "Ti", "Ti", "Ti", "Ti", "C", "C", "C", "C", "Ti", "Ti", "Ti", "Ti", "C", "C", "C", "C"], "cartesian_positions_angstrom": [[0.108, 6.373, -17.472], [0.115, 2.125, -17.34], [-2.005, 6.373, -17.301], [-2.026, 2.125, -17.292], [0.108, 4.262, -17.294], [-4.14, 4.236, -17.294], [-2.016, 4.25, -17.344], [2.232, 4.248, -17.344], [0.097, 4.241, -15.209], [-4.15, 4.258, -15.208], [-1.999, 2.125, -15.184], [-2.041, 6.373, -15.168], [0.086, 2.125, -15.124], [2.233, 4.26, -15.122], [-2.015, 4.239, -15.122], [0.109, 6.373, -13.677], [0.451, 2.125, -13.338], [-0.099, 8.377, -12.022], [-0.099, 4.369, -12.022], [-2.2, 4.247, -10.489], [2.047, 4.251, -10.489], [2.114, 2.125, -8.945], [2.137, 6.373, -8.943], [0.0, 6.372, -7.501], [0.0, 2.124, -7.501], [0.0, 0.0, -6.048], [0.0, 4.248, -6.048], [2.124, 4.248, -4.501], [-2.124, 4.248, -4.501], [2.124, 2.124, -2.952], [2.124, 6.372, -2.952], [0.0, 6.372, -1.5], [0.0, 2.124, -1.5], [0.0, 0.0, -0.047], [0.0, 4.248, -0.047], [2.124, 4.248, 1.5], [-2.124, 4.248, 1.5], [2.124, 2.124, 3.048], [2.124, 6.372, 3.048], [0.0, 6.372, 4.501], [0.0, 2.124, 4.501], [0.0, 0.0, 5.954], [0.0, 4.248, 5.954], [2.124, 4.248, 7.501], [-2.124, 4.248, 7.501], [2.123, 2.124, 9.032], [2.123, 6.371, 9.032], [-0.0, 6.366, 10.473], [-0.0, 2.122, 10.473], [-0.001, 4.243, 11.895], [-0.0, 8.491, 11.887], [-2.128, 4.236, 13.532], [2.127, 4.236, 13.531], [-0.0, 6.359, 15.164], [-0.0, 2.112, 15.164], [-2.123, 6.359, 15.2], [2.124, 6.359, 15.2], [-0.0, 4.236, 15.23], [-4.248, 4.236, 15.227], [0.0, 6.36, 17.375], [0.0, 2.11, 17.375], [-0.0, 4.235, 17.336], [0.0, 8.483, 17.333], [-2.124, 6.359, 17.332], [2.124, 6.359, 17.332], [2.124, 4.235, 17.482], [-2.124, 4.235, 17.482], [-2.124, 6.359, 19.57], [-0.0, 4.235, 19.565], [-0.0, 8.483, 19.576], [2.124, 6.358, 19.57], [-0.0, 2.112, 19.558], [-2.123, 4.235, 19.546], [2.122, 4.235, 19.546], [-0.0, 6.357, 19.558], [-2.137, 4.235, 21.741], [-0.0, 2.098, 21.73], [-0.0, 6.371, 21.73], [2.136, 4.235, 21.743], [-0.0, 8.482, 21.759], [2.123, 6.358, 21.75], [-2.124, 6.359, 21.75], [0.0, 4.235, 21.758]]}}], "notes_on_the_results": {"notes": ["in cells 1 and 2 the two interfaces together are rich in the semiconductor's anions, as the search could choose among a face's endings and add atoms; a real contact with fewer to draw on could have another barrier", "at electron barriers under 0.10 eV the Fermi level is inside r²SCAN's own conduction band, whose electrons may hold the barrier up", "the search could add or remove atoms at the chemical potentials given, as if from a reservoir, and the interface energy includes what that gained; had the two crystals been their only source, with pure elements left over or the alloy's proportions shifted, the same cells would give 1.88 J/m², or less if those elements reacted in turn", "along (001) this ordered alloy is a stack of pure planes, and the search tried only three of each face's four endings, so which parent compound's layer meets the contact, and a surplus of up to a plane, may come from that limit or from only a slight preference"]}, "run_times": ["structure search with the learned potential PET-MAD, 3 runs (83 to 205 atoms): 283 to 907 s each on 16 vCPUs (AMD EPYC, Intel Xeon).", "r²SCAN relaxation in our DFT code, 2 runs (83 to 125 atoms): 85 to 117 s each on 16 vCPUs (AMD EPYC, Intel Xeon).", "r²SCAN single point in our DFT code (125 atoms): 1,668 s on 16 vCPUs (Intel Xeon).", "r²SCAN single point in our DFT code (83 atoms): 70 s on 16 vCPUs (AMD EPYC)."]}